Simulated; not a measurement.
{"formula": "NaAl11O17", "space_group": "P6_3/mmc", "property": "relaxed structure and ground state", "method": {"name": "BEEF-vdW", "program": "VASP 6.6.1", "in_general": "The crystal is relaxed with density functional theory in VASP, a plane-wave PAW code, using BEEF-vdW, a nonlocal van der Waals functional that was trained on molecules, solids and surfaces, with spin. DFT starts from a learned potential's guess (PET-MAD or PET-OMat) where that lies near the starting structure, and from the starting structure too where the guess goes far. A few collinear magnetic orders are tried wherever a moment survives, and the relaxation keeps the starting symmetry unless such an order lowers it. All this is at 0 K, for perfectly ordered crystals, without zero-point energy, spin–orbit coupling or a Hubbard U. VASP gives the energies, forces and stresses, and our own optimiser moves the atoms and the cell, with the stress corrected for the finite cutoff.", "caveats": ["Real β-alumina has extra Na and O, disordered in its conducting planes. This is the ideal NaAl₁₁O₁₇."]}, "structure": {"cell": {"a": 5.658, "c": 22.809}, "sites": [["Na", "2c", "1/3", "2/3", 0.25], ["Al", "2a", 0, 0, 0], ["Al", "4f", "1/3", "2/3", 0.5246], ["Al", "4f", "1/3", "2/3", 0.6756], ["Al", "12k", 0.1676, 0.3352, 0.1071], ["O", "2d", "1/3", "2/3", 0.75], ["O", "4e", 0, 0, 0.1413], ["O", "4f", "1/3", "2/3", 0.0557], ["O", "12k", 0.1574, 0.3148, 0.5497], ["O", "12k", 0.4967, 0.9934, 0.1462]], "relaxed_in": "BEEF-vdW", "starting_structure": "a calculated one from the Materials Project", "before_relaxation": {"space_group": "P6_3/mmc", "cell": {"a": 5.591, "c": 22.546}, "sites": [["Na", "2c", "1/3", "2/3", 0.25], ["Al", "2a", 0, 0, 0], ["Al", "4f", "1/3", "2/3", 0.525], ["Al", "4f", "1/3", "2/3", 0.6754], ["Al", "12k", 0.1675, 0.335, 0.1068], ["O", "2d", "1/3", "2/3", 0.75], ["O", "4e", 0, 0, 0.1415], ["O", "4f", "1/3", "2/3", 0.0554], ["O", "12k", 0.1571, 0.3142, 0.5499], ["O", "12k", 0.4968, 0.9936, 0.1459]]}}, "values": {"volume_Å3_per_atom": 10.9, "density_g_per_cm3": 3.11, "formation_energy_eV_per_atom": -2.97, "band_gap_eV": 4.5, "least_direct_gap_eV": 4.5, "magnetic_order": "none"}, "notes_on_the_results": {"notes": ["Relaxed NaAl₁₁O₁₇: space group P6_3/mmc, 58 atoms in the primitive cell, 10.90 Å³ per atom, 3.11 g/cm³", "Neighbours: Na has 9 O (6 at 2.86 and 3 at 3.27 Å). Al1 and Al4 have 6 O at 1.82 to 2.06 Å [AlO₆ octahedron, uneven bonds, angles 81 to 101°]. Al2 has 4 O (3 at 1.82 and 1 at 1.83 Å) [AlO₄ tetrahedron]. Al3 has 4 O (1 at 1.70 and 3 at 1.80 Å) [AlO₄ tetrahedron]. O1 has 2 Al at 1.70 Å (180° apart) and 3 Na at 3.27 Å. O2 has 3 Al at 1.82 Å. O3 and O4 have 4 Al at 1.82 to 2.06 Å. O5 has 3 Al (1 at 1.80 and 2 at 1.84 Å) and 1 Na at 2.86 Å. The shortest Al–Al distance is 2.81 Å and Na–Al 3.64 Å.", "Formation energy: −2.970 eV per atom, from bcc Na (space group Im-3m), fcc Al (space group Fm-3m) and O₂ molecules.", "Magnetism: no moments survive from a start with parallel spins.", "Band gap (BEEF-vdW): 4.50 eV, direct, at Γ."]}, "run_times": {"this_calculation": ["The learned potential PET-MAD, first guess at the structure, which DFT may not use (58 atoms): 25 s on 4 vCPUs (AMD EPYC).", "VASP, BEEF-vdW single point (58 atoms, 16 k-points, spin-polarised, light settings): 2.4 min on 32 vCPUs (AMD EPYC).", "The learned potential PET-OMat, finite-difference Hessian to precondition DFT's relaxation, 2 runs (58 atoms): 12 to 18 s each on 4 vCPUs (AMD EPYC).", "VASP, BEEF-vdW relaxation, 2 runs (58 atoms): 8.1 min (16 k-points, 5 steps) and 13 min (54 k-points, 3 steps) on 32 vCPUs (AMD EPYC).", "VASP, BEEF-vdW single point with band energies (58 atoms, 16 k-points, bands at 31 k-points): 6.0 min on 32 vCPUs (AMD EPYC).", "Together these used 16 vCPU-hours."]}}